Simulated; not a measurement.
{"formula": "LaS2", "space_group": "P2_1/c", "property": "lattice thermal conductivity", "of": {"temperature_K": 300}, "method": {"name": "the phonons' Boltzmann equation with three-phonon, four-phonon and isotope scattering, and wave-like tunnelling between branches, on forces from r²SCAN", "program": "The DFT code, phono3py 4.13 and FourPhonon 1.3, with our own scripts for the force constants", "known_error": "In our test of r²SCAN near 300 K on 44 crystals that are bonded in three dimensions, it lay typically 13% above single crystals' measured values and 50% above polycrystals', and one in ten was off by a factor of 2."}, "notes": ["The conductivity is a mean over directions, for the perfect lattice as it is at 0 K, whether or not that survives to this temperature.", "The force constants were fitted to the forces in 118 randomly displaced supercells, with Born charges found by perturbation theory with r²SCAN.", "The strongest bonds set the cubic forces' share, which says little of a loosely held atom.", "The carriers' medians are weighted by the heat that each mode carries, and that of the free path needn't be the product of the other two. These medians follow whichever modes still carry the heat, so more scattering can raise them.", "Branches are counted from the lowest at each wavevector.", "The phonons' mesh has 735 wavevectors, and a listed mode's share of the heat is that of all its equivalent wavevectors together. The modes nearest Γ also stand for the longer waves that the mesh misses, so their shares, and those of the lowest frequencies, depend on the mesh.", "Tunnelling between branches is in the conductivity, and is left out of the shares of the heat and of the medians.", "The grains' walls are taken to scatter every phonon. The values by axis within one grain have the bulk crystal's tunnelling.", "An element's sites are numbered in the order in which the structure lists them.", "Wavevectors q are in the reciprocal axes of the conventional cell."], "structure": {"cell": {"a": 8.215, "b": 4.15, "c": 8.227, "beta": 90.09}, "sites": [["La", "4e", 0.2232, 0.2081, 0.3695], ["S", "4e", 0.1347, 0.7351, 0.1261], ["S", "4e", 0.4973, 0.65, 0.3954]], "relaxed_in": "r²SCAN", "starting_structure": "a calculated one from the Materials Project"}, "values": {"conductivity_W_per_m_K": 3.0, "conductivity_by_axis_W_per_m_K": {"a": 2.9, "b": 3.2, "c": 2.8}, "principal_conductivities_W_per_m_K": [2.6, 3.1, 3.2], "isotopically_pure_conductivity_W_per_m_K": 3.0, "conductivity_in_100_nm_grains_W_per_m_K": 2.2, "conductivity_by_axis_within_one_100_nm_grain_W_per_m_K": {"a": 2.0, "b": 2.5, "c": 2.1}, "frequency_below_which_heat_is_carried_in_100_nm_grains_cm-1": {"50%": 70, "90%": 147}, "percent_of_heat_by_the_lowest_three_branches_in_100_nm_grains": 52, "lattice_thermal_diffusivity_mm2_per_s": 1.8, "isochoric_heat_capacity_MJ_per_m3_K": 1.64, "heat_carriers": {"median_free_path_nm": 19, "median_speed_km_per_s": 2.5, "median_lifetime_ps": 7.3, "percent_of_heat_capacity_that_carries_half_the_heat": 1.5}, "frequency_below_which_heat_is_carried_cm-1": {"50%": 55, "90%": 134}, "percent_of_heat_by_frequency_cm-1": {"0 to 20": 6, "20 to 40": 29, "40 to 60": 20, "60 to 80": 12, "80 to 100": 11, "100 to 120": 9, "120 to 140": 5, "140 to 160": 2, "160 to 180": 1, "180 to 200": 1, "over 200": 5}, "percent_of_heat_by_branch": {"1": 20, "2": 21, "3": 22, "4": 4, "5": 2, "6": 2, "7 to 36": 30}, "modes_that_carry_the_most_heat": [{"branch": 3, "at": "q = (1/7, 0, 0)", "equivalent_wavevectors": 2, "frequency_cm-1": 31, "speed_km_per_s": 5.3, "lifetime_ps": 47, "percent_of_heat": 3.6}, {"branch": 2, "at": "q = (0, 1/15, 1/7)", "equivalent_wavevectors": 4, "frequency_cm-1": 22, "speed_km_per_s": 2.7, "lifetime_ps": 73, "percent_of_heat": 2.5}, {"branch": 3, "at": "q = (0, 0, 1/7)", "equivalent_wavevectors": 2, "frequency_cm-1": 29, "speed_km_per_s": 4.9, "lifetime_ps": 37, "percent_of_heat": 2.4}, {"branch": 3, "at": "q = (0, 1/15, 0)", "equivalent_wavevectors": 2, "frequency_cm-1": 26, "speed_km_per_s": 4.9, "lifetime_ps": 39, "percent_of_heat": 2.2}, {"branch": 3, "at": "q = (1/7, 1/15, 0)", "equivalent_wavevectors": 4, "frequency_cm-1": 40, "speed_km_per_s": 4.9, "lifetime_ps": 19, "percent_of_heat": 2.0}, {"branch": 3, "at": "q = (1/7, 0, 1/7)", "equivalent_wavevectors": 2, "frequency_cm-1": 43, "speed_km_per_s": 5.0, "lifetime_ps": 28, "percent_of_heat": 1.6}, {"branch": 2, "at": "q = (1/7, 0, 0)", "equivalent_wavevectors": 2, "frequency_cm-1": 16, "speed_km_per_s": 2.7, "lifetime_ps": 65, "percent_of_heat": 1.3}, {"branch": 1, "at": "q = (1/7, 1/15, 0)", "equivalent_wavevectors": 4, "frequency_cm-1": 22, "speed_km_per_s": 2.8, "lifetime_ps": 37, "percent_of_heat": 1.3}], "heat_capacity_weighted_anharmonic_linewidth_percent_of_frequency": 1.7, "cubic_forces_at_classical_thermal_displacements_percent_of_harmonic": 17, "four_phonon_percent_of_heat_carrying_phonons_scattering": 5, "tunnelling_percent_of_conductivity": 5}, "ground_state": {"method": "r²SCAN", "program": "dft", "energy_above_hull_meV_per_atom": 0, "magnetic_order": "none"}, "notes_on_the_results": {"notes": ["The direction of the lowest principal value lies 42° from c.", "The conductivity would be 6% higher without four-phonon scattering, and unchanged in the relaxation-time approximation.", "Our own correction for the longest sound waves, which phono3py's mesh samples poorly, gives 11% of the conductivity.", "Tunnelling isn't calculated again for the mean values without four-phonon scattering, with one isotope of each element and in grains, but is held at 0.15 W/(m K).", "By the fitted force constants, the lowest optical mode at Γ is 68 cm⁻¹, moving the atoms mostly along b, with 95% of its kinetic energy on La; and the lowest mode of the waves that double the cell, at q = (1/2, 0, 0), is 47 cm⁻¹, moving the atoms mostly along b, with 84% of its kinetic energy on La and 16% on S (15% on S1).", "A separate calculation of its harmonic spectrum, by frozen waves, found no imaginary mode at its own wavevectors.", "The remaining notes are on the crystal's structure and ground state.", "At its size, the gap in r²SCAN is typically 20 to 40% too narrow, by our tests, and can be under half the real one."]}, "run_times": {"this_property": ["Drawing of randomly displaced supercells: 2 s on 4 vCPUs (AMD EPYC).", "r²SCAN single point, 32 runs: from 20 s to 32 s (both of those: 36 atoms, 2×2×2 k-mesh) on 4 vCPUs (AMD EPYC), summing to 15 min.", "r²SCAN single point, 90 runs: from 9 s (60 atoms, 4 k-points) to 27 s (60 atoms, 2×2×2 k-mesh) on 16 vCPUs, summing to 26 min.", "r²SCAN DFPT permittivity and Born charges with their ground state (12 atoms, 80 k-points, further k-points of its own for the field's response): 68 s on 16 vCPUs (AMD EPYC).", "phono3py and FourPhonon, phonon Boltzmann transport with three-phonon scattering and randomly sampled four-phonon processes, after a fit of force constants to given forces (12 atoms, 735 three-phonon q-points): 4.3 min on 16 vCPUs (AMD EPYC).", "Together these used 9.3 vCPU-hours."]}}